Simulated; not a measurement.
{"formula": "Cu2ZnSnSeS3", "space_group": "P1", "property": "surface energy and band edges", "of": {"face": "(1 1 0)", "terminations": ["SeS2, with S at 0.13 Å beneath it as cut", "CuZnSn, with Cu at 0.16 Å beneath it as cut"]}, "method": {"name": "r²SCAN on a slab", "program": "dft"}, "notes": ["The cut breaks 1.9 Cu–S (2.29 Å), 1.9 Cu–Se (2.44 Å), 1.9 Sn–S (2.45 Å) and 1.9 Zn–S (2.35 Å) bonds per nm², for the two new faces together.", "The slab's two sides differ, so its energy and stress are their means, and any pair of numbers is in the order of the terminations.", "The slab is bare and stoichiometric. A learned potential (PET-OMat) chose its cut.", "The values leave out spin–orbit coupling.", "The remaining notes are on the crystal's structure and ground state.", "r²SCAN puts Cu's and Ag's filled d levels too high, so such a compound's gap is typically 0.6 to 1.1 eV too narrow, and can close."], "caution": "Some of these results are doubtful; see the notes after them.", "values": {"mean_surface_energy_J_per_m2": null, "ionisation_energy_eV": null, "electron_affinity_eV": null}, "structure": {"cell": {"a": 5.484, "b": 5.479, "c": 6.722, "alpha": 114.16, "beta": 114.22, "gamma": 89.84}, "sites": [["Cu", "1a", 0, 0, 0], ["Cu", "1a", 0.2061, 0.736, 0.4715], ["Zn", "1a", 0.4732, 0.5179, 0.9916], ["Sn", "1a", 0.7311, 0.2601, 0.4845], ["Se", "1a", 0.5979, 0.1151, 0.7468], ["S", "1a", 0.1143, 0.6496, 0.7428], ["S", "1a", 0.3364, 0.3847, 0.2277], ["S", "1a", 0.8604, 0.8702, 0.2272]], "relaxed_in": "r²SCAN", "starting_structure": "a calculated one from the Materials Project", "slab": {"atoms": 48, "thickness_A": 19.0, "surface_cell": {"a": 6.72, "b": 7.74, "gamma": 90.1}}}, "ground_state": {"method": "r²SCAN", "program": "dft", "energy_above_hull_meV_per_atom": 13, "magnetic_order": "none"}, "notes_on_the_results": {"notes": ["As cut, the slab seems to have an electric field inside, from a polar cut or from charge that passes between its sides, and it wasn't relaxed. Another termination of this face needn't have one. Such a field tilts a slab's levels, and makes its energy depend on its thickness. So its figures are unreliable, and none is given as a value."], "on_the_method": {"known_error": "None applies, since it gives no value."}}, "run_times": {"this_property": ["The learned potential PET-OMat, first guess at the structure, which DFT may not use (8 atoms): 6 s on 4 vCPUs (AMD EPYC).", "The learned potential PET-OMat, screening and relaxations of candidate slabs, 6 runs (at most 128 atoms): from 36 s (1 face) to 2.7 min (14 faces) on 16 vCPUs, summing to 7.8 min.", "r²SCAN single point, 40 runs: from 20 s (16 atoms, 105 k-points) to 12 min (80 atoms, 54 k-points, cell with vacuum) on 16 vCPUs (AMD EPYC), summing to 98 min.", "r²SCAN single point, 8 runs: from 34 s (8 atoms, 210 k-points) to 42 s (24 atoms, 9 k-points, cell with vacuum) on 4 vCPUs (AMD EPYC), summing to 5.1 min.", "r²SCAN relaxation in a fixed cell, 6 runs (cell with vacuum): from 55 s (24 atoms, 16 k-points, 5 steps) to 2.1 min (40 atoms, 36 k-points, 5 steps) on 16 vCPUs (AMD EPYC), summing to 8.3 min.", "HSE06 single point with band energies (8 atoms, 100 k-points, bands at 2 k-points): 38 s on 16 vCPUs (AMD EPYC).", "r²SCAN single point with band energies, 2 runs (8 atoms, bands at 1 k-point): 22 s (100 k-points) and 32 s (160 k-points) on 4 vCPUs (AMD EPYC).", "HSE06 single point, 2 runs (24 atoms, 9 k-points, cell with vacuum): 9.5 to 9.9 min each on 16 vCPUs (AMD EPYC).", "Together these used 36 vCPU-hours.", "These runs were for 11 cuts of its faces together."]}}